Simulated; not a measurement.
{"material": "VPt on InAlP₂(110)", "family": "metallic compounds on III–V and II–VI semiconductors", "design": {"semiconductor": "InAlP2", "face": "(110)", "contact": "VPt"}, "name": "VPt on InAlP₂(110)", "semiconductor": "InAlP2", "semiconductor_face": "(110)", "contact": "VPt", "contact_structure": "relaxed from COD 1538690", "contact_space_group": "P4/mmm", "spin": "none, so any magnetic order is left out", "terminating_element": null, "segregated_element": null, "method": "Periodic cells of alternating semiconductor and contact, each with two interfaces and its own orientation of the contact, which takes the strain. The learned potential PET-MAD chose each cell's endings and arrangement. Our DFT code then relaxed all but the semiconductor's middle in r²SCAN (PAW, 480 eV). A barrier joins r²SCAN's Fermi level to the bulk's HSE06 band edges through the electrostatic potential in that middle, with spin–orbit coupling in the valence edge. It and the interface energy are means of the cell's two interfaces. The interface energy is against the bulk semiconductor and the strained contact, whose strain energy is the learned potential's, at the chemical potentials given, which are in the middle of any range that is left free, and against the pure element for any added atoms. That with no reservoir has each cell at the potentials that favour it least, of those that the two crystals allow with the difference between the two mixed elements held as given. A relaxation has settled once its forces are under 0.12 eV/Å and the next step promises under 0.03 eV, or once they are under 0.35 eV/Å and two steps have gained under 0.03 eV.", "check_against_measurements": {"summary": "This method failed its comparison with measurements on such contacts. Against 47 published barriers of cleanly laid contacts on III–V crystals, nearly all pure metals and two on an antimony-covered face, it was 0.30 eV off (root mean square), and 0.19 eV too low on average. The difference between two contacts on one crystal was 0.22 eV off, which is worse than the 0.17 eV of predicting none, though the difference between two semiconductors under one metal did beat that. These compounds, the ordered alloys and interface energies are unchecked. So these values are this method's, and aren't known to be a real contact's.", "properties": {}}, "notes": ["every interface is clean and at 0 K; the search lets the outer 3 to 4 Å of each crystal mix, which for a reactive metal can take up most or all of the contact, as that may be only 11 Å thick", "the search is short and can miss the lowest arrangement, and the barriers have no image lowering or band bending", "the k-mesh is shifted to leave out the zone's centre, so states at a band's very edge aren't sampled; a negative barrier means that the Fermi level lies in the band, and its size is rough", "VASP supplied the band edges' small steps from the k-mesh to the true extrema, and the spin–orbit shift", "the two mixed elements' chemical potentials differ as the energies of formation of InP and AlP do, or as nearly as the contact allows", "InAlP₂ is an ordered crystal, which stands for the alloy with equal parts"], "electron_barrier_eV": 1.28, "hole_barrier_eV": 0.96, "hse06_band_gap_eV": 2.23, "interface_energy_J_per_m2": 0.88, "interface_energy_with_no_reservoir_J_per_m2": 1.49, "values_are": "means over the cells", "cells_without_a_result": 0, "barrier_standard_error_eV": 0.1, "barrier_standard_error_is": "from these cells' scatter", "chemical_potentials_against_the_elements_eV": {"In": -0.36, "Al": -1.1, "P": -0.36, "V": -0.62, "Pt": -0.62}, "cells": [{"contact_face": "(100)", "contact_strains_percent": [-0.4, -2.3], "area_angstrom2": 91.3, "formula": "Al31In28P60Pt55V45", "electron_barrier_eV": 1.13, "hole_barrier_eV": 1.1, "interface_energy_J_per_m2": 0.81, "rough_electron_barriers_at_the_semiconductors_upper_and_lower_faces_from_the_field_in_its_middle_eV": [1.19, 1.07], "k_mesh": [4, 2, 1], "largest_force_eV_per_angstrom": 0.091, "relaxation_settled": true, "thickest_mixed_layer_angstrom": 0.8, "contact_atoms": 100, "contact_atoms_over_3.6_angstrom_from_the_semiconductors": 63, "structure_from_the_learned_potential": {"lattice_angstrom": [[8.024, 0.0, 0.0], [0.0, 11.384, 0.0], [3.446, -3.423, 44.866]], "species": ["Pt", "Pt", "Pt", "Pt", "Pt", "Pt", "Pt", "Pt", "Pt", "V", "V", "V", "V", "V", "V", "V", "V", "V", "Pt", "Pt", "Pt", "Pt", "Pt", "Pt", "Pt", "Pt", "Pt", "P", "P", "Al", "Al", "P", "P", "Al", "Al", "In", "In", "P", "In", "P", "In", "P", "P", "P", "P", "P", "Al", "Al", "P", "Al", "Al", "In", "In", "In", "In", "P", "P", "P", "P", "Al", "P", "Al", "P", "Al", "P", "Al", "P", "In", "In", "In", "In", "P", "P", "P", "P", "Al", "P", "Al", "P", "Al", "P", "Al", "P", "In", "In", "In", "In", "P", "P", "P", "P", "Al", "P", "Al", "P", "Al", "P", "Al", "P", "In", "In", "In", "In", "P", "P", "P", "P", "Al", "P", "Al", "P", "Al", "P", "Al", "P", "P", "P", "P", "P", "In", "In", "In", "In", "Al", "Al", "Al", "Al", "P", "P", "P", "P", "P", "P", "P", "In", "P", "In", "In", "In", "Al", "Pt", "Al", "P", "P", "Al", "P", "P", "Pt", "Pt", "Pt", "Pt", "Pt", "Pt", "Pt", "Pt", "Pt", "V", "V", "V", "V", "V", "V", "V", "V", "V", "Pt", "Pt", "Pt", "Pt", "Pt", "Pt", "Pt", "Pt", "Pt", "V", "V", "V", "V", "V", "V", "V", "V", "V", "Pt", "Pt", "Pt", "Pt", "Pt", "Pt", "Pt", "Pt", "Pt", "V", "V", "V", "V", "V", "V", "V", "V", "V", "Pt", "Pt", "Pt", "Pt", "Pt", "Pt", "Pt", "Pt", "Pt", "V", "V", "V", "V", "V", "V", "V", "V", "V"], "cartesian_positions_angstrom": [[4.873, 6.002, -18.44], [2.196, 5.975, -18.423], [7.547, 6.044, -18.382], [2.2, 9.918, -18.374], [4.86, 9.882, -18.417], [4.86, 2.147, -18.322], [7.537, 2.148, -18.311], [7.552, 9.843, -18.4], [2.182, 2.191, -18.295], [6.117, 7.924, -17.307], [1.018, 7.916, -17.219], [3.48, 7.876, -17.1], [3.625, 4.118, -17.161], [0.725, 4.132, -17.157], [6.219, 4.171, -17.005], [0.863, 0.326, -16.822], [3.451, 0.402, -16.811], [6.247, 0.238, -16.904], [4.924, 6.076, -15.695], [2.194, 5.707, -15.604], [7.611, 6.592, -15.469], [4.868, 9.717, -15.727], [2.189, 9.709, -15.623], [4.821, 2.347, -15.598], [7.493, 2.316, -15.566], [7.524, 9.501, -15.689], [2.143, 2.832, -15.262], [1.577, 7.698, -14.618], [5.86, 7.922, -14.554], [0.236, 4.429, -14.398], [3.911, 4.389, -14.268], [2.087, 0.613, -14.571], [6.055, 1.491, -13.78], [7.824, 11.28, -14.073], [4.301, 11.217, -13.941], [2.034, 2.713, -12.255], [1.925, 8.614, -12.178], [0.073, 4.343, -12.014], [6.011, 8.557, -12.06], [4.021, 4.301, -11.926], [6.077, 2.896, -11.721], [7.968, 10.17, -11.954], [3.995, 10.077, -11.897], [2.014, 7.036, -10.146], [2.004, 1.281, -10.107], [6.043, 6.946, -10.103], [3.993, 5.723, -10.052], [0.058, 5.7, -10.074], [6.013, 1.241, -9.859], [3.991, 11.37, -9.937], [8.029, 11.384, -9.945], [2.011, 8.503, -8.05], [2.008, 2.837, -8.069], [6.026, 8.506, -8.058], [6.015, 2.902, -7.962], [3.994, 4.43, -8.04], [0.02, 4.422, -8.048], [0.015, 10.053, -7.991], [4.01, 10.05, -7.981], [0.0, 0.0, -6.018], [6.018, 6.986, -6.018], [0.0, 5.692, -6.018], [6.018, 1.294, -6.018], [4.012, 0.0, -6.018], [2.006, 6.986, -6.018], [4.012, 5.692, -6.018], [2.006, 1.294, -6.018], [6.018, 8.538, -4.012], [6.018, 2.846, -4.012], [2.006, 8.538, -4.012], [2.006, 2.846, -4.012], [0.0, 10.09, -4.012], [0.0, 4.398, -4.012], [4.012, 10.09, -4.012], [4.012, 4.398, -4.012], [0.0, 0.0, -2.006], [6.018, 6.986, -2.006], [0.0, 5.692, -2.006], [6.018, 1.294, -2.006], [4.012, 0.0, -2.006], [2.006, 6.986, -2.006], [4.012, 5.692, -2.006], [2.006, 1.294, -2.006], [6.018, 8.538, 0.0], [6.018, 2.846, 0.0], [2.006, 8.538, 0.0], [2.006, 2.846, 0.0], [0.0, 10.09, 0.0], [0.0, 4.398, 0.0], [4.012, 10.09, 0.0], [4.012, 4.398, 0.0], [0.0, 0.0, 2.006], [6.018, 6.986, 2.006], [0.0, 5.692, 2.006], [6.018, 1.294, 2.006], [4.012, 0.0, 2.006], [2.006, 6.986, 2.006], [4.012, 5.692, 2.006], [2.006, 1.294, 2.006], [6.018, 8.538, 4.012], [6.018, 2.846, 4.012], [2.006, 8.538, 4.012], [2.006, 2.846, 4.012], [0.0, 10.09, 4.012], [0.0, 4.398, 4.012], [4.012, 10.09, 4.012], [4.012, 4.398, 4.012], [0.0, 0.0, 6.018], [6.018, 6.986, 6.018], [0.0, 5.692, 6.018], [6.018, 1.294, 6.018], [4.012, 0.0, 6.018], [2.006, 6.986, 6.018], [4.012, 5.692, 6.018], [2.006, 1.294, 6.018], [3.997, 10.038, 7.946], [0.011, 4.386, 8.01], [4.02, 4.43, 8.028], [-0.018, 10.045, 8.005], [6.015, 2.855, 8.04], [1.985, 8.49, 8.061], [6.001, 8.482, 8.072], [2.028, 2.851, 8.048], [4.021, 11.41, 9.855], [0.04, 11.392, 9.953], [7.998, 5.619, 10.035], [3.967, 5.649, 10.078], [6.032, 1.262, 10.02], [6.026, 6.919, 10.137], [1.954, 6.943, 10.126], [2.022, 1.294, 10.041], [4.141, 9.878, 11.606], [3.785, 4.13, 11.889], [7.895, 4.3, 12.003], [6.317, 8.627, 12.021], [0.13, 10.398, 12.074], [1.961, 8.652, 12.017], [5.894, 2.72, 12.109], [1.698, 2.55, 12.299], [4.301, 10.903, 13.617], [0.326, 0.584, 13.896], [4.117, 4.691, 14.101], [6.083, 0.952, 14.314], [2.564, 0.871, 14.421], [7.556, 4.758, 14.29], [2.092, 8.089, 14.543], [6.417, 8.083, 14.589], [5.688, 3.077, 15.319], [2.981, 2.922, 15.515], [2.954, 10.059, 15.558], [5.662, 10.118, 15.55], [0.293, 9.69, 15.544], [0.319, 2.795, 15.59], [0.275, 6.823, 15.477], [5.678, 6.055, 15.497], [2.948, 6.215, 15.613], [4.304, 0.823, 16.699], [7.016, 0.733, 16.661], [1.621, 0.683, 16.697], [4.317, 8.228, 16.958], [1.558, 4.526, 17.053], [7.091, 4.496, 17.106], [4.294, 4.458, 17.148], [6.83, 8.29, 17.164], [1.778, 8.296, 17.184], [5.657, 2.497, 18.23], [2.969, 2.507, 18.289], [5.645, 10.321, 18.27], [2.978, 10.319, 18.274], [0.296, 10.273, 18.257], [0.302, 2.484, 18.307], [0.297, 6.442, 18.329], [5.647, 6.358, 18.345], [2.976, 6.365, 18.377], [6.957, 8.333, 19.696], [7.003, 4.456, 19.68], [6.985, 0.701, 19.709], [4.313, 8.332, 19.617], [4.31, 4.442, 19.708], [4.31, 0.72, 19.706], [1.66, 8.335, 19.699], [1.613, 4.459, 19.679], [1.634, 0.697, 19.725], [0.297, 10.214, 21.036], [0.296, 6.391, 21.038], [0.297, 2.577, 21.047], [5.643, 10.22, 21.035], [5.646, 6.388, 21.047], [5.648, 2.577, 21.032], [2.976, 10.218, 21.039], [2.973, 6.386, 21.054], [2.972, 2.58, 21.045], [6.974, 8.3, 22.349], [6.982, 4.5, 22.4], [6.983, 0.688, 22.443], [4.308, 8.297, 22.348], [4.31, 4.497, 22.405], [4.302, 0.695, 22.448], [1.638, 8.296, 22.354], [1.628, 4.501, 22.398], [1.634, 0.691, 22.447], [0.296, 10.155, 23.772], [0.291, 6.434, 23.735], [0.295, 2.597, 23.74], [5.641, 10.16, 23.772], [5.645, 6.425, 23.751], [5.644, 2.596, 23.742], [2.968, 10.158, 23.774], [2.972, 6.427, 23.745], [2.97, 2.6, 23.754], [6.966, 8.311, 25.109], [6.967, 4.52, 25.124], [6.992, 0.656, 25.093], [4.302, 8.302, 25.124], [4.336, 4.518, 25.091], [4.284, 0.666, 25.112], [1.639, 8.288, 25.124], [1.612, 4.53, 25.059], [1.638, 0.662, 25.145]]}, "structure_relaxed_in_r2scan": {"lattice_angstrom": [[8.024, 0.0, 0.0], [0.0, 11.384, 0.0], [3.486, -3.327, 44.861]], "species": ["Pt", "Pt", "Pt", "Pt", "Pt", "Pt", "Pt", "Pt", "Pt", "V", "V", "V", "V", "V", "V", "V", "V", "V", "Pt", "Pt", "Pt", "Pt", "Pt", "Pt", "Pt", "Pt", "Pt", "P", "P", "Al", "Al", "P", "P", "Al", "Al", "In", "In", "P", "In", "P", "In", "P", "P", "P", "P", "P", "Al", "Al", "P", "Al", "Al", "In", "In", "In", "In", "P", "P", "P", "P", "Al", "P", "Al", "P", "Al", "P", "Al", "P", "In", "In", "In", "In", "P", "P", "P", "P", "Al", "P", "Al", "P", "Al", "P", "Al", "P", "In", "In", "In", "In", "P", "P", "P", "P", "Al", "P", "Al", "P", "Al", "P", "Al", "P", "In", "In", "In", "In", "P", "P", "P", "P", "Al", "P", "Al", "P", "Al", "P", "Al", "P", "P", "P", "P", "P", "In", "In", "In", "In", "Al", "Al", "Al", "Al", "P", "P", "P", "P", "P", "P", "P", "In", "P", "In", "In", "In", "Al", "Pt", "Al", "P", "P", "Al", "P", "P", "Pt", "Pt", "Pt", "Pt", "Pt", "Pt", "Pt", "Pt", "Pt", "V", "V", "V", "V", "V", "V", "V", "V", "V", "Pt", "Pt", "Pt", "Pt", "Pt", "Pt", "Pt", "Pt", "Pt", "V", "V", "V", "V", "V", "V", "V", "V", "V", "Pt", "Pt", "Pt", "Pt", "Pt", "Pt", "Pt", "Pt", "Pt", "V", "V", "V", "V", "V", "V", "V", "V", "V", "Pt", "Pt", "Pt", "Pt", "Pt", "Pt", "Pt", "Pt", "Pt", "V", "V", "V", "V", "V", "V", "V", "V", "V"], "cartesian_positions_angstrom": [[4.855, 5.95, -18.471], [2.181, 5.943, -18.446], [7.536, 5.978, -18.432], [2.185, 9.825, -18.42], [4.846, 9.782, -18.462], [4.846, 2.115, -18.36], [7.534, 2.109, -18.356], [7.536, 9.766, -18.457], [2.173, 2.167, -18.321], [6.16, 7.851, -17.284], [0.947, 7.845, -17.214], [3.471, 7.802, -17.075], [3.607, 4.084, -17.156], [0.746, 4.107, -17.169], [6.205, 4.114, -16.976], [0.824, 0.264, -16.883], [3.472, 0.316, -16.884], [6.192, 0.204, -16.956], [4.949, 6.054, -15.726], [2.198, 5.728, -15.623], [7.63, 6.593, -15.35], [4.854, 9.641, -15.776], [2.172, 9.618, -15.708], [4.784, 2.278, -15.621], [7.492, 2.267, -15.617], [7.506, 9.539, -15.743], [2.124, 2.853, -15.217], [1.599, 7.686, -14.556], [5.844, 7.9, -14.535], [0.19, 4.38, -14.418], [3.934, 4.379, -14.291], [2.077, 0.578, -14.711], [6.094, 1.479, -13.81], [7.841, 11.234, -14.068], [4.307, 11.221, -14.049], [2.027, 2.753, -12.248], [1.953, 8.595, -12.141], [0.048, 4.356, -12.028], [5.991, 8.575, -12.054], [4.029, 4.307, -11.942], [6.073, 2.876, -11.743], [7.986, 10.141, -11.958], [3.987, 10.118, -11.965], [2.016, 7.025, -10.121], [1.998, 1.286, -10.121], [6.03, 6.968, -10.098], [3.999, 5.712, -10.044], [0.039, 5.706, -10.073], [6.012, 1.235, -9.876], [3.988, 11.368, -9.972], [8.03, 11.374, -9.957], [2.011, 8.508, -8.046], [2.003, 2.836, -8.078], [6.022, 8.514, -8.054], [6.016, 2.891, -7.975], [3.996, 4.417, -8.032], [0.014, 4.42, -8.048], [0.012, 10.054, -7.99], [4.006, 10.058, -7.994], [0.0, 0.0, -6.018], [6.018, 6.986, -6.018], [0.0, 5.692, -6.018], [6.018, 1.294, -6.018], [4.012, 0.0, -6.018], [2.006, 6.986, -6.018], [4.012, 5.692, -6.018], [2.006, 1.294, -6.018], [6.018, 8.538, -4.012], [6.018, 2.846, -4.012], [2.006, 8.538, -4.012], [2.006, 2.846, -4.012], [0.0, 10.09, -4.012], [0.0, 4.398, -4.012], [4.012, 10.09, -4.012], [4.012, 4.398, -4.012], [0.0, 0.0, -2.006], [6.018, 6.986, -2.006], [0.0, 5.692, -2.006], [6.018, 1.294, -2.006], [4.012, 0.0, -2.006], [2.006, 6.986, -2.006], [4.012, 5.692, -2.006], [2.006, 1.294, -2.006], [6.018, 8.538, 0.0], [6.018, 2.846, 0.0], [2.006, 8.538, 0.0], [2.006, 2.846, 0.0], [0.0, 10.09, 0.0], [0.0, 4.398, 0.0], [4.012, 10.09, 0.0], [4.012, 4.398, 0.0], [0.0, 0.0, 2.006], [6.018, 6.986, 2.006], [0.0, 5.692, 2.006], [6.018, 1.294, 2.006], [4.012, 0.0, 2.006], [2.006, 6.986, 2.006], [4.012, 5.692, 2.006], [2.006, 1.294, 2.006], [6.018, 8.538, 4.012], [6.018, 2.846, 4.012], [2.006, 8.538, 4.012], [2.006, 2.846, 4.012], [0.0, 10.09, 4.012], [0.0, 4.398, 4.012], [4.012, 10.09, 4.012], [4.012, 4.398, 4.012], [0.0, 0.0, 6.018], [6.018, 6.986, 6.018], [0.0, 5.692, 6.018], [6.018, 1.294, 6.018], [4.012, 0.0, 6.018], [2.006, 6.986, 6.018], [4.012, 5.692, 6.018], [2.006, 1.294, 6.018], [3.994, 10.024, 7.947], [-0.002, 4.386, 8.011], [4.014, 4.429, 8.038], [-0.034, 10.031, 7.997], [6.005, 2.854, 8.047], [1.977, 8.49, 8.064], [5.99, 8.467, 8.084], [2.021, 2.864, 8.033], [4.027, 11.384, 9.87], [0.008, 11.384, 9.942], [7.979, 5.632, 10.035], [3.946, 5.631, 10.11], [6.012, 1.278, 10.038], [5.998, 6.924, 10.152], [1.945, 6.948, 10.117], [2.011, 1.259, 9.981], [4.144, 9.893, 11.661], [3.745, 4.127, 11.958], [7.885, 4.288, 11.993], [6.312, 8.628, 12.033], [0.122, 10.392, 12.062], [1.963, 8.664, 11.988], [5.866, 2.737, 12.141], [1.679, 2.515, 12.192], [4.315, 10.968, 13.654], [0.321, 0.632, 13.838], [3.998, 4.672, 14.212], [6.12, 0.997, 14.38], [2.533, 0.883, 14.41], [7.611, 4.705, 14.296], [2.026, 8.184, 14.503], [6.448, 8.167, 14.6], [5.726, 3.138, 15.304], [3.034, 2.776, 15.644], [2.962, 10.104, 15.62], [5.668, 10.192, 15.616], [0.293, 9.713, 15.483], [0.357, 2.728, 15.626], [0.31, 6.746, 15.493], [5.694, 6.109, 15.489], [2.987, 6.404, 15.645], [4.317, 0.79, 16.918], [7.044, 0.757, 16.787], [1.631, 0.678, 16.79], [4.376, 8.262, 16.925], [1.606, 4.617, 16.936], [7.131, 4.575, 17.059], [4.295, 4.538, 17.096], [6.888, 8.285, 17.141], [1.737, 8.321, 17.189], [5.68, 2.63, 18.254], [2.996, 2.622, 18.329], [5.665, 10.263, 18.328], [3.001, 10.27, 18.337], [0.315, 10.26, 18.288], [0.326, 2.615, 18.318], [0.323, 6.454, 18.372], [5.668, 6.403, 18.375], [3.005, 6.415, 18.392], [6.996, 8.349, 19.677], [7.021, 4.517, 19.662], [7.014, 0.745, 19.632], [4.336, 8.341, 19.632], [4.327, 4.507, 19.688], [4.332, 0.76, 19.625], [1.666, 8.354, 19.696], [1.651, 4.524, 19.655], [1.653, 0.735, 19.661], [0.318, 10.234, 21.041], [0.319, 6.437, 21.056], [0.319, 2.62, 21.022], [5.666, 10.24, 21.034], [5.669, 6.424, 21.063], [5.67, 2.621, 21.017], [2.997, 10.241, 21.047], [2.996, 6.439, 21.056], [2.992, 2.624, 21.025], [7.007, 8.337, 22.412], [7.006, 4.528, 22.382], [7.0, 0.736, 22.38], [4.331, 8.335, 22.404], [4.327, 4.526, 22.383], [4.331, 0.741, 22.389], [1.654, 8.337, 22.406], [1.653, 4.529, 22.366], [1.658, 0.735, 22.389], [0.319, 10.235, 23.756], [0.315, 6.437, 23.73], [0.317, 2.625, 23.715], [5.665, 10.232, 23.748], [5.668, 6.441, 23.75], [5.666, 2.629, 23.722], [2.993, 10.231, 23.761], [2.994, 6.436, 23.728], [2.991, 2.626, 23.714], [7.001, 8.355, 25.11], [7.0, 4.535, 25.13], [7.009, 0.709, 25.131], [4.33, 8.346, 25.117], [4.338, 4.538, 25.108], [4.318, 0.715, 25.151], [1.654, 8.334, 25.136], [1.649, 4.539, 25.068], [1.662, 0.715, 25.181]]}}, {"contact_face": "(110)", "contact_strains_percent": [3.3, -0.1], "area_angstrom2": 91.3, "formula": "Al24In28P54Pt41V36", "electron_barrier_eV": 1.27, "hole_barrier_eV": 0.96, "interface_energy_J_per_m2": 0.94, "k_mesh": [4, 2, 1], "largest_force_eV_per_angstrom": 0.054, "relaxation_settled": true, "thickest_mixed_layer_angstrom": 1.4, "contact_atoms": 77, "contact_atoms_over_3.6_angstrom_from_the_semiconductors": 35, "structure_from_the_learned_potential": {"lattice_angstrom": [[8.024, 0.0, 0.0], [0.0, 11.384, 0.0], [-4.014, 3.97, 38.809]], "species": ["Pt", "Pt", "Pt", "Pt", "V", "V", "V", "V", "V", "Pt", "Pt", "V", "P", "V", "V", "V", "Pt", "Pt", "Pt", "Pt", "Pt", "Pt", "In", "In", "P", "P", "In", "P", "P", "In", "P", "P", "Al", "Al", "P", "Al", "Al", "P", "In", "In", "In", "In", "P", "P", "P", "P", "Al", "P", "Al", "P", "Al", "P", "Al", "P", "In", "In", "In", "In", "P", "P", "P", "P", "Al", "P", "Al", "P", "Al", "P", "Al", "P", "In", "In", "In", "In", "P", "P", "P", "P", "Al", "P", "Al", "P", "Al", "P", "Al", "P", "In", "In", "In", "In", "P", "P", "P", "P", "Al", "P", "Al", "P", "Al", "P", "Al", "P", "P", "P", "P", "In", "P", "In", "In", "In", "P", "Al", "Al", "P", "Al", "Al", "P", "P", "In", "P", "In", "P", "P", "P", "In", "In", "Pt", "Pt", "V", "Pt", "Pt", "Pt", "V", "V", "P", "V", "V", "Pt", "V", "Pt", "V", "Pt", "Pt", "V", "Pt", "Pt", "V", "V", "Pt", "V", "Pt", "V", "Pt", "V", "Pt", "V", "Pt", "V", "Pt", "V", "Pt", "V", "Pt", "V", "Pt", "V", "Pt", "V", "Pt", "V", "Pt", "V", "Pt", "V", "Pt", "V", "Pt", "V", "Pt", "V", "Pt", "V", "Pt"], "cartesian_positions_angstrom": [[4.044, 1.72, -15.78], [8.016, 1.721, -15.777], [8.027, 5.425, -15.679], [4.032, 5.43, -15.682], [6.028, 7.339, -15.678], [2.018, 3.591, -15.7], [6.031, 3.616, -15.696], [2.019, 7.206, -15.667], [6.03, 11.187, -15.69], [7.838, 9.264, -15.618], [4.218, 9.265, -15.622], [2.021, 11.46, -15.647], [2.016, 9.332, -14.822], [6.027, 5.341, -13.885], [6.025, 9.584, -13.844], [2.017, 5.346, -13.856], [8.018, 3.447, -13.796], [4.035, 3.446, -13.799], [7.908, 11.472, -13.762], [4.152, 11.477, -13.759], [7.935, 7.254, -13.697], [4.114, 7.257, -13.698], [2.015, 1.765, -12.905], [6.029, 1.888, -12.756], [0.073, 5.276, -12.342], [3.969, 5.276, -12.344], [2.011, 8.468, -12.102], [4.159, 10.0, -11.983], [7.892, 10.006, -11.98], [6.028, 7.95, -11.81], [2.012, 1.26, -10.27], [6.023, 1.333, -10.18], [4.045, 11.39, -10.047], [7.999, 11.392, -10.044], [2.014, 7.063, -9.95], [3.958, 5.709, -9.952], [0.068, 5.709, -9.95], [6.026, 6.852, -9.667], [2.01, 2.719, -8.15], [6.02, 2.821, -8.104], [2.01, 8.595, -7.973], [6.02, 8.654, -7.915], [3.973, 4.327, -8.026], [0.046, 4.326, -8.025], [0.016, 10.141, -8.009], [4.004, 10.142, -8.01], [0.0, 0.0, -6.018], [6.018, 6.986, -6.018], [0.0, 5.692, -6.018], [6.018, 1.294, -6.018], [4.012, 0.0, -6.018], [2.006, 6.986, -6.018], [4.012, 5.692, -6.018], [2.006, 1.294, -6.018], [6.018, 8.538, -4.012], [6.018, 2.846, -4.012], [2.006, 8.538, -4.012], [2.006, 2.846, -4.012], [0.0, 10.09, -4.012], [0.0, 4.398, -4.012], [4.012, 10.09, -4.012], [4.012, 4.398, -4.012], [0.0, 0.0, -2.006], [6.018, 6.986, -2.006], [0.0, 5.692, -2.006], [6.018, 1.294, -2.006], [4.012, 0.0, -2.006], [2.006, 6.986, -2.006], [4.012, 5.692, -2.006], [2.006, 1.294, -2.006], [6.018, 8.538, 0.0], [6.018, 2.846, 0.0], [2.006, 8.538, 0.0], [2.006, 2.846, 0.0], [0.0, 10.09, 0.0], [0.0, 4.398, 0.0], [4.012, 10.09, 0.0], [4.012, 4.398, 0.0], [0.0, 0.0, 2.006], [6.018, 6.986, 2.006], [0.0, 5.692, 2.006], [6.018, 1.294, 2.006], [4.012, 0.0, 2.006], [2.006, 6.986, 2.006], [4.012, 5.692, 2.006], [2.006, 1.294, 2.006], [6.018, 8.538, 4.012], [6.018, 2.846, 4.012], [2.006, 8.538, 4.012], [2.006, 2.846, 4.012], [0.0, 10.09, 4.012], [0.0, 4.398, 4.012], [4.012, 10.09, 4.012], [4.012, 4.398, 4.012], [0.0, 0.0, 6.018], [6.018, 6.986, 6.018], [0.0, 5.692, 6.018], [6.018, 1.294, 6.018], [4.012, 0.0, 6.018], [2.006, 6.986, 6.018], [4.012, 5.692, 6.018], [2.006, 1.294, 6.018], [4.048, 4.243, 7.957], [4.019, 10.174, 8.018], [7.984, 4.314, 8.031], [2.001, 8.698, 7.886], [8.009, 10.173, 8.045], [6.014, 8.638, 7.942], [1.98, 2.76, 8.153], [6.04, 2.677, 8.176], [2.014, 6.879, 9.585], [4.052, 5.664, 9.817], [7.955, 5.779, 9.899], [5.973, 7.073, 9.874], [3.986, 11.38, 10.088], [0.026, 11.309, 10.17], [1.991, 1.293, 10.288], [6.03, 1.226, 10.325], [2.278, 7.764, 11.837], [3.923, 9.955, 11.996], [5.95, 8.378, 12.096], [3.981, 5.294, 12.156], [0.194, 9.835, 12.176], [7.946, 5.463, 12.296], [2.002, 1.942, 12.902], [6.028, 1.875, 12.97], [0.091, 7.559, 13.532], [4.009, 3.632, 13.726], [5.904, 5.706, 13.734], [8.017, 3.674, 13.725], [3.998, 11.448, 13.758], [0.051, 11.477, 13.759], [2.063, 5.599, 13.797], [2.052, 9.577, 13.856], [4.04, 7.523, 14.24], [6.007, 3.846, 15.591], [2.02, 3.808, 15.592], [-0.003, 5.674, 15.547], [2.033, 11.312, 15.608], [0.015, 9.442, 15.554], [1.967, 7.539, 15.595], [4.05, 9.43, 15.611], [3.999, 5.617, 15.646], [6.096, 7.518, 15.635], [8.013, 1.881, 15.654], [4.039, 1.859, 15.656], [6.02, 11.328, 15.657], [6.036, 9.476, 17.464], [4.035, 7.549, 17.501], [2.013, 9.458, 17.451], [0.01, 7.555, 17.462], [6.03, 1.842, 17.468], [4.038, 11.335, 17.484], [2.014, 1.862, 17.499], [-0.003, 11.33, 17.463], [6.031, 5.641, 17.488], [4.018, 3.746, 17.521], [2.005, 5.638, 17.483], [0.01, 3.789, 17.487], [6.03, 11.343, 19.387], [4.025, 9.462, 19.352], [2.016, 11.342, 19.364], [0.01, 9.46, 19.343], [6.03, 3.74, 19.353], [4.041, 1.835, 19.384], [2.012, 3.74, 19.368], [-0.006, 1.848, 19.362], [6.032, 7.554, 19.348], [4.012, 5.652, 19.374], [2.016, 7.571, 19.332], [0.016, 5.664, 19.369], [6.028, 1.863, 21.353], [4.04, 11.332, 21.275], [2.015, 1.837, 21.226], [-0.01, 11.338, 21.263], [6.028, 5.694, 21.21], [4.052, 3.732, 21.252], [2.016, 5.66, 21.215], [-0.02, 3.735, 21.245], [6.029, 9.41, 21.204], [4.006, 7.577, 21.203], [2.016, 9.46, 21.217], [0.029, 7.581, 21.203]]}, "structure_relaxed_in_r2scan": {"lattice_angstrom": [[8.024, 0.0, 0.0], [0.0, 11.384, 0.0], [-3.995, 3.888, 38.86]], "species": ["Pt", "Pt", "Pt", "Pt", "V", "V", "V", "V", "V", "Pt", "Pt", "V", "P", "V", "V", "V", "Pt", "Pt", "Pt", "Pt", "Pt", "Pt", "In", "In", "P", "P", "In", "P", "P", "In", "P", "P", "Al", "Al", "P", "Al", "Al", "P", "In", "In", "In", "In", "P", "P", "P", "P", "Al", "P", "Al", "P", "Al", "P", "Al", "P", "In", "In", "In", "In", "P", "P", "P", "P", "Al", "P", "Al", "P", "Al", "P", "Al", "P", "In", "In", "In", "In", "P", "P", "P", "P", "Al", "P", "Al", "P", "Al", "P", "Al", "P", "In", "In", "In", "In", "P", "P", "P", "P", "Al", "P", "Al", "P", "Al", "P", "Al", "P", "P", "P", "P", "In", "P", "In", "In", "In", "P", "Al", "Al", "P", "Al", "Al", "P", "P", "In", "P", "In", "P", "P", "P", "In", "In", "Pt", "Pt", "V", "Pt", "Pt", "Pt", "V", "V", "P", "V", "V", "Pt", "V", "Pt", "V", "Pt", "Pt", "V", "Pt", "Pt", "V", "V", "Pt", "V", "Pt", "V", "Pt", "V", "Pt", "V", "Pt", "V", "Pt", "V", "Pt", "V", "Pt", "V", "Pt", "V", "Pt", "V", "Pt", "V", "Pt", "V", "Pt", "V", "Pt", "V", "Pt", "V", "Pt", "V", "Pt", "V", "Pt"], "cartesian_positions_angstrom": [[4.041, 1.777, -15.807], [7.996, 1.774, -15.81], [7.978, 5.504, -15.712], [4.063, 5.516, -15.714], [6.022, 7.332, -15.69], [2.008, 3.617, -15.681], [6.021, 3.619, -15.668], [2.007, 7.202, -15.644], [6.021, 11.306, -15.692], [7.762, 9.296, -15.621], [4.28, 9.293, -15.626], [2.007, 11.582, -15.645], [2.01, 9.407, -15.12], [6.02, 5.326, -13.826], [6.021, 9.678, -13.82], [2.008, 5.374, -13.79], [8.031, 3.529, -13.848], [4.009, 3.535, -13.849], [7.935, 11.466, -13.813], [4.102, 11.46, -13.816], [7.898, 7.278, -13.712], [4.147, 7.287, -13.708], [2.011, 1.802, -12.882], [6.016, 1.885, -12.841], [0.044, 5.304, -12.315], [3.973, 5.309, -12.316], [2.002, 8.36, -12.176], [4.088, 9.97, -12.04], [7.95, 9.982, -12.032], [6.03, 8.016, -11.789], [2.008, 1.248, -10.262], [6.016, 1.302, -10.234], [4.035, 11.358, -10.058], [8.001, 11.366, -10.055], [2.006, 7.076, -9.946], [3.951, 5.732, -9.923], [0.063, 5.728, -9.921], [6.02, 6.868, -9.668], [2.008, 2.721, -8.148], [6.017, 2.785, -8.131], [2.006, 8.598, -7.967], [6.019, 8.653, -7.906], [3.983, 4.314, -8.026], [0.03, 4.312, -8.024], [0.011, 10.135, -8.013], [4.002, 10.133, -8.013], [0.0, 0.0, -6.018], [6.018, 6.986, -6.018], [0.0, 5.692, -6.018], [6.018, 1.294, -6.018], [4.012, 0.0, -6.018], [2.006, 6.986, -6.018], [4.012, 5.692, -6.018], [2.006, 1.294, -6.018], [6.018, 8.538, -4.012], [6.018, 2.846, -4.012], [2.006, 8.538, -4.012], [2.006, 2.846, -4.012], [0.0, 10.09, -4.012], [0.0, 4.398, -4.012], [4.012, 10.09, -4.012], [4.012, 4.398, -4.012], [0.0, 0.0, -2.006], [6.018, 6.986, -2.006], [0.0, 5.692, -2.006], [6.018, 1.294, -2.006], [4.012, 0.0, -2.006], [2.006, 6.986, -2.006], [4.012, 5.692, -2.006], [2.006, 1.294, -2.006], [6.018, 8.538, 0.0], [6.018, 2.846, 0.0], [2.006, 8.538, 0.0], [2.006, 2.846, 0.0], [0.0, 10.09, 0.0], [0.0, 4.398, 0.0], [4.012, 10.09, 0.0], [4.012, 4.398, 0.0], [0.0, 0.0, 2.006], [6.018, 6.986, 2.006], [0.0, 5.692, 2.006], [6.018, 1.294, 2.006], [4.012, 0.0, 2.006], [2.006, 6.986, 2.006], [4.012, 5.692, 2.006], [2.006, 1.294, 2.006], [6.018, 8.538, 4.012], [6.018, 2.846, 4.012], [2.006, 8.538, 4.012], [2.006, 2.846, 4.012], [0.0, 10.09, 4.012], [0.0, 4.398, 4.012], [4.012, 10.09, 4.012], [4.012, 4.398, 4.012], [0.0, 0.0, 6.018], [6.018, 6.986, 6.018], [0.0, 5.692, 6.018], [6.018, 1.294, 6.018], [4.012, 0.0, 6.018], [2.006, 6.986, 6.018], [4.012, 5.692, 6.018], [2.006, 1.294, 6.018], [4.037, 4.273, 7.978], [4.018, 10.159, 8.021], [7.996, 4.326, 8.036], [2.009, 8.67, 7.899], [8.01, 10.144, 8.03], [6.007, 8.614, 7.958], [1.988, 2.767, 8.145], [6.033, 2.708, 8.156], [2.029, 6.904, 9.664], [4.057, 5.678, 9.855], [7.977, 5.775, 9.916], [5.984, 7.061, 9.914], [3.972, 11.376, 10.081], [0.012, 11.352, 10.095], [1.986, 1.312, 10.277], [6.014, 1.253, 10.284], [2.173, 7.942, 11.856], [3.948, 9.961, 12.027], [5.98, 8.374, 12.118], [3.998, 5.225, 12.207], [0.129, 9.912, 12.114], [8.016, 5.426, 12.308], [1.987, 1.918, 12.913], [6.057, 1.859, 12.918], [0.096, 7.485, 13.631], [4.05, 3.582, 13.814], [5.948, 5.629, 13.716], [8.029, 3.669, 13.809], [4.024, 11.442, 13.824], [-0.024, 11.442, 13.837], [2.093, 5.541, 13.739], [1.975, 9.723, 13.851], [4.134, 7.417, 14.264], [6.034, 3.786, 15.618], [2.042, 3.754, 15.608], [0.034, 5.64, 15.627], [2.025, 11.353, 15.609], [0.067, 9.393, 15.615], [2.011, 7.499, 15.539], [3.985, 9.372, 15.62], [4.029, 5.589, 15.704], [6.139, 7.512, 15.622], [8.013, 1.86, 15.73], [4.053, 1.834, 15.748], [6.04, 11.301, 15.653], [6.039, 9.463, 17.468], [4.052, 7.523, 17.528], [2.021, 9.41, 17.48], [0.027, 7.518, 17.507], [6.037, 1.811, 17.501], [4.032, 11.277, 17.512], [2.019, 1.848, 17.504], [0.011, 11.293, 17.508], [6.04, 5.61, 17.531], [4.031, 3.735, 17.578], [2.024, 5.626, 17.507], [0.023, 3.776, 17.545], [6.038, 11.294, 19.412], [4.02, 9.43, 19.383], [2.025, 11.321, 19.396], [0.027, 9.43, 19.375], [6.045, 3.694, 19.391], [4.036, 1.794, 19.407], [2.023, 3.697, 19.418], [0.012, 1.817, 19.393], [6.045, 7.544, 19.392], [4.02, 5.636, 19.418], [2.024, 7.542, 19.368], [0.029, 5.642, 19.419], [6.037, 1.814, 21.282], [4.076, 11.299, 21.303], [2.026, 1.794, 21.231], [-0.023, 11.308, 21.289], [6.04, 5.672, 21.284], [4.052, 3.686, 21.278], [2.025, 5.63, 21.297], [0.002, 3.69, 21.28], [6.039, 9.376, 21.254], [4.024, 7.567, 21.243], [2.026, 9.439, 21.243], [0.031, 7.573, 21.245]]}}, {"contact_face": "(100)", "contact_strains_percent": [-0.1, -2.6], "area_angstrom2": 91.3, "formula": "Al32In29P61Pt54V45", "electron_barrier_eV": 1.13, "hole_barrier_eV": 1.1, "interface_energy_J_per_m2": 0.98, "k_mesh": [4, 2, 1], "largest_force_eV_per_angstrom": 0.02, "relaxation_settled": true, "thickest_mixed_layer_angstrom": 0.0, "contact_atoms": 99, "contact_atoms_over_3.6_angstrom_from_the_semiconductors": 65, "structure_from_the_learned_potential": {"lattice_angstrom": [[8.024, 0.0, 0.0], [0.0, 11.384, 0.0], [3.583, -4.559, 45.449]], "species": ["Pt", "Pt", "Pt", "Pt", "Pt", "Pt", "Pt", "Pt", "Pt", "V", "V", "V", "V", "V", "V", "V", "V", "V", "Pt", "Pt", "Pt", "Pt", "Pt", "Pt", "Pt", "Pt", "Pt", "P", "P", "Al", "Al", "In", "P", "Al", "P", "Al", "In", "In", "P", "P", "In", "P", "P", "In", "P", "P", "Al", "Al", "P", "P", "Al", "Al", "In", "In", "In", "In", "P", "P", "P", "P", "Al", "P", "Al", "P", "Al", "P", "Al", "P", "In", "In", "In", "In", "P", "P", "P", "P", "Al", "P", "Al", "P", "Al", "P", "Al", "P", "In", "In", "In", "In", "P", "P", "P", "P", "Al", "P", "Al", "P", "Al", "P", "Al", "P", "In", "In", "In", "In", "P", "P", "P", "P", "Al", "P", "Al", "P", "Al", "P", "Al", "P", "P", "P", "P", "P", "In", "In", "In", "In", "Al", "Al", "P", "P", "Al", "Al", "P", "P", "P", "In", "P", "In", "P", "P", "In", "In", "Al", "P", "Al", "P", "Al", "Al", "P", "P", "P", "Pt", "Pt", "Pt", "Pt", "Pt", "Pt", "Pt", "Pt", "Pt", "V", "V", "V", "V", "V", "V", "V", "V", "V", "Pt", "Pt", "Pt", "Pt", "Pt", "Pt", "Pt", "Pt", "Pt", "V", "V", "V", "V", "V", "V", "V", "V", "V", "Pt", "Pt", "Pt", "Pt", "Pt", "Pt", "Pt", "Pt", "Pt", "V", "V", "V", "V", "V", "V", "V", "V", "V", "Pt", "Pt", "Pt", "Pt", "Pt", "Pt", "Pt", "Pt", "Pt", "V", "V", "V", "V", "V", "V", "V", "V", "V"], "cartesian_positions_angstrom": [[3.407, 10.833, -18.725], [7.039, 0.73, -18.662], [4.293, 8.311, -18.673], [2.552, 2.001, -18.655], [7.931, 9.583, -18.654], [1.66, 4.521, -18.637], [5.246, 5.807, -18.63], [6.128, 3.256, -18.617], [0.749, 7.041, -18.611], [4.768, 1.368, -17.46], [6.485, 7.81, -17.431], [5.68, 10.182, -17.409], [3.921, 3.97, -17.377], [7.476, 5.015, -17.367], [2.082, 8.914, -17.333], [2.99, 6.412, -17.283], [1.227, 11.495, -17.279], [0.354, 2.599, -17.228], [3.614, 10.908, -16.023], [6.909, 0.69, -15.989], [2.638, 2.059, -15.947], [4.262, 8.268, -15.874], [1.749, 4.595, -15.845], [7.923, 9.587, -15.857], [0.307, 6.893, -15.794], [5.474, 5.846, -15.776], [5.996, 3.18, -15.749], [2.146, 9.392, -15.039], [6.389, 7.982, -14.81], [3.955, 4.109, -14.606], [7.575, 4.809, -14.526], [2.642, 6.642, -14.205], [6.037, 1.513, -13.967], [0.109, 11.308, -13.937], [1.997, 1.355, -13.842], [4.05, 11.578, -13.736], [6.133, 8.568, -12.219], [2.12, 8.536, -12.169], [3.994, 4.327, -12.143], [7.958, 4.511, -12.129], [1.902, 2.93, -11.908], [0.1, 10.089, -11.916], [4.123, 10.088, -11.914], [6.068, 2.885, -11.815], [5.99, 7.004, -10.175], [2.005, 6.998, -10.09], [3.989, 5.697, -10.149], [8.004, 5.75, -10.1], [2.016, 1.299, -9.962], [6.056, 1.256, -9.916], [4.033, 11.385, -9.951], [0.042, 11.362, -9.931], [6.004, 8.501, -8.076], [2.013, 8.503, -8.045], [2.015, 2.887, -7.994], [6.027, 2.89, -7.98], [4.024, 4.44, -8.078], [0.005, 4.443, -8.069], [4.008, 10.064, -7.99], [8.026, 10.037, -7.98], [0.0, 0.0, -6.018], [6.018, 6.986, -6.018], [0.0, 5.692, -6.018], [6.018, 1.294, -6.018], [4.012, 0.0, -6.018], [2.006, 6.986, -6.018], [4.012, 5.692, -6.018], [2.006, 1.294, -6.018], [6.018, 8.538, -4.012], [6.018, 2.846, -4.012], [2.006, 8.538, -4.012], [2.006, 2.846, -4.012], [0.0, 10.09, -4.012], [0.0, 4.398, -4.012], [4.012, 10.09, -4.012], [4.012, 4.398, -4.012], [0.0, 0.0, -2.006], [6.018, 6.986, -2.006], [0.0, 5.692, -2.006], [6.018, 1.294, -2.006], [4.012, 0.0, -2.006], [2.006, 6.986, -2.006], [4.012, 5.692, -2.006], [2.006, 1.294, -2.006], [6.018, 8.538, 0.0], [6.018, 2.846, 0.0], [2.006, 8.538, 0.0], [2.006, 2.846, 0.0], [0.0, 10.09, 0.0], [0.0, 4.398, 0.0], [4.012, 10.09, 0.0], [4.012, 4.398, 0.0], [0.0, 0.0, 2.006], [6.018, 6.986, 2.006], [0.0, 5.692, 2.006], [6.018, 1.294, 2.006], [4.012, 0.0, 2.006], [2.006, 6.986, 2.006], [4.012, 5.692, 2.006], [2.006, 1.294, 2.006], [6.018, 8.538, 4.012], [6.018, 2.846, 4.012], [2.006, 8.538, 4.012], [2.006, 2.846, 4.012], [0.0, 10.09, 4.012], [0.0, 4.398, 4.012], [4.012, 10.09, 4.012], [4.012, 4.398, 4.012], [0.0, 0.0, 6.018], [6.018, 6.986, 6.018], [0.0, 5.692, 6.018], [6.018, 1.294, 6.018], [4.012, 0.0, 6.018], [2.006, 6.986, 6.018], [4.012, 5.692, 6.018], [2.006, 1.294, 6.018], [0.001, 4.341, 7.973], [3.995, 4.362, 7.989], [0.002, 10.126, 8.06], [4.009, 10.131, 8.074], [6.014, 8.582, 7.981], [2.01, 8.568, 7.995], [5.999, 2.816, 8.061], [2.005, 2.794, 8.065], [0.02, 5.683, 9.911], [4.012, 5.679, 9.949], [6.025, 6.946, 9.914], [2.006, 6.987, 9.968], [7.98, 11.417, 10.091], [3.991, 11.372, 10.146], [5.98, 1.297, 10.132], [1.993, 1.274, 10.138], [0.036, 4.378, 11.87], [6.026, 8.549, 11.834], [4.122, 4.381, 11.924], [1.915, 8.653, 11.895], [7.933, 10.159, 12.089], [3.994, 10.046, 12.136], [2.096, 2.887, 12.124], [6.106, 2.817, 12.182], [3.997, 5.865, 13.761], [1.959, 7.057, 13.791], [0.099, 5.583, 13.888], [6.003, 7.145, 13.959], [7.635, 10.372, 14.488], [3.911, 10.073, 14.59], [6.409, 2.16, 14.712], [2.418, 1.84, 14.674], [1.902, 3.988, 14.931], [0.396, 1.111, 15.723], [5.942, 8.78, 15.716], [5.658, 11.465, 15.736], [7.782, 3.763, 15.856], [1.709, 10.098, 15.844], [4.414, 2.464, 15.912], [2.63, 7.594, 15.931], [6.905, 6.294, 15.957], [3.633, 5.053, 16.012], [2.971, 0.616, 17.12], [2.084, 3.069, 17.179], [0.352, 8.165, 17.21], [1.242, 5.686, 17.258], [3.925, 9.553, 17.32], [7.512, 10.579, 17.377], [4.774, 6.921, 17.418], [5.686, 4.376, 17.416], [6.544, 1.972, 17.447], [0.8, 1.23, 18.582], [5.246, 11.366, 18.583], [6.125, 8.821, 18.584], [7.971, 3.775, 18.63], [4.286, 2.479, 18.638], [1.696, 10.096, 18.631], [2.573, 7.569, 18.631], [7.048, 6.299, 18.634], [3.411, 5.006, 18.699], [6.574, 1.883, 20.008], [3.011, 0.579, 19.976], [7.47, 10.716, 19.978], [5.686, 4.383, 20.012], [2.113, 3.108, 20.025], [4.793, 6.905, 20.013], [1.226, 5.686, 19.994], [3.912, 9.458, 19.99], [0.34, 8.203, 19.959], [0.788, 1.229, 21.349], [5.24, 11.349, 21.347], [1.676, 10.087, 21.362], [7.934, 3.767, 21.357], [4.332, 2.485, 21.365], [7.04, 6.299, 21.348], [3.438, 5.019, 21.383], [6.144, 8.826, 21.341], [2.558, 7.558, 21.359], [6.578, 1.859, 22.694], [3.012, 0.587, 22.727], [7.471, 10.714, 22.705], [5.683, 4.387, 22.682], [2.119, 3.122, 22.739], [4.796, 6.929, 22.686], [1.226, 5.664, 22.733], [3.907, 9.454, 22.7], [0.339, 8.192, 22.723], [0.776, 1.226, 24.072], [5.248, 11.349, 24.067], [1.681, 10.086, 24.077], [7.899, 3.752, 24.059], [4.353, 2.49, 24.079], [7.011, 6.286, 24.037], [3.472, 5.03, 24.072], [6.129, 8.822, 24.058], [2.582, 7.562, 24.064], [6.572, 1.843, 25.459], [3.016, 0.583, 25.427], [7.479, 10.717, 25.442], [5.676, 4.375, 25.386], [2.115, 3.144, 25.402], [4.796, 6.941, 25.422], [1.229, 5.657, 25.415], [3.91, 9.454, 25.447], [0.34, 8.173, 25.406]]}, "structure_relaxed_in_r2scan": {"lattice_angstrom": [[8.024, 0.0, 0.0], [0.0, 11.384, 0.0], [3.579, -4.569, 45.474]], "species": ["Pt", "Pt", "Pt", "Pt", "Pt", "Pt", "Pt", "Pt", "Pt", "V", "V", "V", "V", "V", "V", "V", "V", "V", "Pt", "Pt", "Pt", "Pt", "Pt", "Pt", "Pt", "Pt", "Pt", "P", "P", "Al", "Al", "In", "P", "Al", "P", "Al", "In", "In", "P", "P", "In", "P", "P", "In", "P", "P", "Al", "Al", "P", "P", "Al", "Al", "In", "In", "In", "In", "P", "P", "P", "P", "Al", "P", "Al", "P", "Al", "P", "Al", "P", "In", "In", "In", "In", "P", "P", "P", "P", "Al", "P", "Al", "P", "Al", "P", "Al", "P", "In", "In", "In", "In", "P", "P", "P", "P", "Al", "P", "Al", "P", "Al", "P", "Al", "P", "In", "In", "In", "In", "P", "P", "P", "P", "Al", "P", "Al", "P", "Al", "P", "Al", "P", "P", "P", "P", "P", "In", "In", "In", "In", "Al", "Al", "P", "P", "Al", "Al", "P", "P", "P", "In", "P", "In", "P", "P", "In", "In", "Al", "P", "Al", "P", "Al", "Al", "P", "P", "P", "Pt", "Pt", "Pt", "Pt", "Pt", "Pt", "Pt", "Pt", "Pt", "V", "V", "V", "V", "V", "V", "V", "V", "V", "Pt", "Pt", "Pt", "Pt", "Pt", "Pt", "Pt", "Pt", "Pt", "V", "V", "V", "V", "V", "V", "V", "V", "V", "Pt", "Pt", "Pt", "Pt", "Pt", "Pt", "Pt", "Pt", "Pt", "V", "V", "V", "V", "V", "V", "V", "V", "V", "Pt", "Pt", "Pt", "Pt", "Pt", "Pt", "Pt", "Pt", "Pt", "V", "V", "V", "V", "V", "V", "V", "V", "V"], "cartesian_positions_angstrom": [[3.403, 10.864, -18.777], [7.013, 0.748, -18.677], [4.295, 8.349, -18.722], [2.556, 2.026, -18.698], [7.894, 9.595, -18.703], [1.64, 4.538, -18.686], [5.215, 5.822, -18.682], [6.102, 3.28, -18.652], [0.743, 7.063, -18.655], [4.746, 1.373, -17.455], [6.481, 7.762, -17.457], [5.671, 10.241, -17.36], [3.893, 3.984, -17.396], [7.455, 5.081, -17.379], [2.047, 8.956, -17.366], [2.974, 6.448, -17.306], [1.235, 11.496, -17.348], [0.338, 2.67, -17.26], [3.563, 10.91, -16.093], [6.979, 0.738, -15.97], [2.57, 2.046, -15.983], [4.293, 8.314, -15.974], [1.735, 4.624, -15.881], [7.852, 9.592, -15.94], [0.291, 6.923, -15.779], [5.397, 5.844, -15.807], [5.992, 3.194, -15.818], [2.128, 9.359, -15.066], [6.345, 7.991, -14.799], [3.922, 4.079, -14.616], [7.56, 4.834, -14.546], [2.657, 6.668, -14.205], [5.975, 1.6, -14.038], [0.239, 11.156, -13.989], [2.004, 1.342, -13.834], [4.05, 11.561, -13.805], [6.122, 8.526, -12.217], [2.134, 8.518, -12.123], [3.996, 4.315, -12.155], [7.944, 4.538, -12.143], [1.877, 2.94, -11.923], [0.088, 10.051, -11.919], [4.136, 10.091, -11.96], [6.091, 2.87, -11.832], [5.981, 6.997, -10.162], [2.004, 6.986, -10.061], [3.987, 5.674, -10.139], [7.998, 5.745, -10.086], [2.015, 1.299, -9.986], [6.06, 1.253, -9.932], [4.035, 11.379, -9.983], [0.046, 11.353, -9.946], [5.998, 8.499, -8.079], [2.016, 8.509, -8.038], [2.015, 2.874, -8.007], [6.029, 2.881, -7.992], [4.022, 4.426, -8.068], [0.005, 4.432, -8.061], [4.009, 10.07, -8.0], [8.021, 10.035, -7.981], [0.0, 0.0, -6.018], [6.018, 6.986, -6.018], [0.0, 5.692, -6.018], [6.018, 1.294, -6.018], [4.012, 0.0, -6.018], [2.006, 6.986, -6.018], [4.012, 5.692, -6.018], [2.006, 1.294, -6.018], [6.018, 8.538, -4.012], [6.018, 2.846, -4.012], [2.006, 8.538, -4.012], [2.006, 2.846, -4.012], [0.0, 10.09, -4.012], [0.0, 4.398, -4.012], [4.012, 10.09, -4.012], [4.012, 4.398, -4.012], [0.0, 0.0, -2.006], [6.018, 6.986, -2.006], [0.0, 5.692, -2.006], [6.018, 1.294, -2.006], [4.012, 0.0, -2.006], [2.006, 6.986, -2.006], [4.012, 5.692, -2.006], [2.006, 1.294, -2.006], [6.018, 8.538, 0.0], [6.018, 2.846, 0.0], [2.006, 8.538, 0.0], [2.006, 2.846, 0.0], [0.0, 10.09, 0.0], [0.0, 4.398, 0.0], [4.012, 10.09, 0.0], [4.012, 4.398, 0.0], [0.0, 0.0, 2.006], [6.018, 6.986, 2.006], [0.0, 5.692, 2.006], [6.018, 1.294, 2.006], [4.012, 0.0, 2.006], [2.006, 6.986, 2.006], [4.012, 5.692, 2.006], [2.006, 1.294, 2.006], [6.018, 8.538, 4.012], [6.018, 2.846, 4.012], [2.006, 8.538, 4.012], [2.006, 2.846, 4.012], [0.0, 10.09, 4.012], [0.0, 4.398, 4.012], [4.012, 10.09, 4.012], [4.012, 4.398, 4.012], [0.0, 0.0, 6.018], [6.018, 6.986, 6.018], [0.0, 5.692, 6.018], [6.018, 1.294, 6.018], [4.012, 0.0, 6.018], [2.006, 6.986, 6.018], [4.012, 5.692, 6.018], [2.006, 1.294, 6.018], [0.008, 4.347, 7.981], [4.011, 4.375, 7.999], [0.013, 10.116, 8.053], [4.022, 10.114, 8.064], [6.029, 8.57, 7.994], [2.021, 8.555, 8.01], [6.008, 2.818, 8.064], [2.02, 2.811, 8.05], [0.038, 5.676, 9.937], [4.035, 5.682, 9.981], [6.051, 6.956, 9.946], [2.022, 6.991, 9.997], [7.996, 11.42, 10.075], [4.019, 11.357, 10.132], [5.997, 1.304, 10.127], [2.019, 1.263, 10.088], [0.053, 4.344, 11.887], [6.08, 8.568, 11.857], [4.15, 4.375, 11.955], [1.923, 8.674, 11.911], [7.96, 10.214, 12.113], [4.023, 10.056, 12.151], [2.127, 2.854, 12.056], [6.118, 2.781, 12.204], [4.039, 5.841, 13.81], [2.01, 7.043, 13.777], [0.212, 5.495, 13.923], [5.97, 7.237, 14.026], [7.662, 10.453, 14.51], [3.89, 10.064, 14.602], [6.373, 2.151, 14.741], [2.408, 1.893, 14.538], [1.885, 3.952, 14.969], [0.506, 1.158, 15.808], [5.967, 8.789, 15.802], [5.636, 11.459, 15.719], [7.753, 3.755, 15.91], [1.697, 10.089, 15.894], [4.334, 2.445, 15.945], [2.549, 7.57, 15.97], [6.982, 6.33, 15.943], [3.588, 5.052, 16.055], [2.967, 0.59, 17.167], [2.048, 3.132, 17.281], [0.337, 8.206, 17.264], [1.244, 5.663, 17.325], [3.899, 9.54, 17.336], [7.493, 10.623, 17.371], [4.741, 6.946, 17.384], [5.673, 4.438, 17.35], [6.509, 1.941, 17.424], [0.762, 1.234, 18.616], [5.222, 11.373, 18.622], [6.113, 8.838, 18.618], [7.916, 3.77, 18.672], [4.301, 2.51, 18.658], [1.66, 10.097, 18.682], [2.57, 7.581, 18.674], [7.013, 6.298, 18.642], [3.413, 5.027, 18.729], [6.549, 1.88, 20.0], [2.992, 0.607, 19.94], [7.444, 10.734, 19.978], [5.669, 4.397, 19.99], [2.091, 3.131, 20.006], [4.784, 6.923, 19.994], [1.211, 5.674, 19.973], [3.895, 9.47, 19.969], [0.317, 8.209, 19.953], [0.758, 1.237, 21.353], [5.208, 11.359, 21.363], [1.663, 10.1, 21.384], [7.898, 3.773, 21.369], [4.321, 2.501, 21.363], [7.017, 6.309, 21.344], [3.438, 5.037, 21.392], [6.115, 8.836, 21.352], [2.548, 7.571, 21.376], [6.555, 1.872, 22.714], [2.989, 0.61, 22.718], [7.448, 10.728, 22.712], [5.663, 4.401, 22.708], [2.095, 3.137, 22.722], [4.781, 6.936, 22.716], [1.212, 5.67, 22.73], [3.886, 9.466, 22.733], [0.322, 8.204, 22.705], [0.754, 1.236, 24.064], [5.225, 11.361, 24.072], [1.662, 10.098, 24.091], [7.89, 3.766, 24.06], [4.323, 2.498, 24.07], [7.012, 6.303, 24.031], [3.442, 5.037, 24.072], [6.117, 8.836, 24.066], [2.558, 7.571, 24.082], [6.551, 1.868, 25.499], [2.988, 0.61, 25.468], [7.46, 10.732, 25.48], [5.656, 4.391, 25.395], [2.097, 3.147, 25.437], [4.781, 6.93, 25.459], [1.217, 5.67, 25.453], [3.888, 9.468, 25.488], [0.328, 8.187, 25.44]]}}, {"contact_face": "(001)", "contact_strains_percent": [6.0, -0.4], "area_angstrom2": 45.7, "formula": "Al16In14P26Pt25V18", "electron_barrier_eV": 1.57, "hole_barrier_eV": 0.66, "interface_energy_J_per_m2": 0.8, "k_mesh": [6, 4, 1], "largest_force_eV_per_angstrom": 0.104, "relaxation_settled": true, "thickest_mixed_layer_angstrom": 0.6, "contact_atoms": 43, "contact_atoms_over_3.6_angstrom_from_the_semiconductors": 26, "structure_from_the_learned_potential": {"lattice_angstrom": [[0.0, 5.692, 0.0], [-8.024, 0.0, 0.0], [-2.697, 0.236, 41.489]], "species": ["V", "V", "V", "V", "V", "V", "Pt", "Pt", "Pt", "Pt", "Pt", "Pt", "Al", "Al", "Pt", "In", "In", "P", "P", "P", "P", "Al", "Al", "In", "In", "P", "P", "Al", "P", "Al", "P", "In", "In", "P", "P", "Al", "P", "Al", "P", "In", "In", "P", "P", "Al", "P", "Al", "P", "In", "In", "P", "P", "Al", "P", "Al", "P", "P", "P", "In", "In", "Al", "Al", "P", "P", "P", "P", "In", "In", "Al", "Al", "Pt", "Pt", "Pt", "Pt", "Pt", "Pt", "V", "V", "V", "V", "V", "V", "Pt", "Pt", "Pt", "Pt", "Pt", "Pt", "V", "V", "V", "V", "V", "V", "Pt", "Pt", "Pt", "Pt", "Pt", "Pt"], "cartesian_positions_angstrom": [[-6.009, 2.555, -17.129], [-6.009, 5.659, -17.06], [-0.709, 2.537, -17.033], [-3.284, 2.535, -17.033], [-0.722, 5.634, -17.008], [-3.268, 5.634, -17.01], [-4.686, 4.092, -15.468], [-7.329, 4.092, -15.465], [-1.996, 4.092, -15.248], [-4.685, 1.291, -15.171], [-7.332, 1.291, -15.168], [-1.998, 1.29, -14.821], [-3.5, 5.414, -13.614], [-0.497, 5.416, -13.611], [-6.008, 4.497, -13.096], [-6.014, 1.841, -12.709], [-2.001, 2.592, -12.418], [-7.964, 4.164, -11.748], [-4.053, 4.164, -11.746], [-6.01, 1.245, -10.154], [-1.998, 1.263, -10.125], [-8.024, 5.657, -9.934], [-3.997, 5.656, -9.932], [-6.015, 2.818, -8.117], [-2.002, 2.804, -8.092], [-0.0, 4.362, -7.956], [-4.002, 4.361, -7.956], [-4.012, 0.0, -6.018], [-6.018, 1.294, -6.018], [-8.024, 0.0, -6.018], [-2.006, 1.294, -6.018], [-6.018, 2.846, -4.012], [-2.006, 2.846, -4.012], [-4.012, 4.398, -4.012], [-8.024, 4.398, -4.012], [-4.012, 0.0, -2.006], [-6.018, 1.294, -2.006], [-8.024, 0.0, -2.006], [-2.006, 1.294, -2.006], [-6.018, 2.846, 0.0], [-2.006, 2.846, 0.0], [-4.012, 4.398, 0.0], [-8.024, 4.398, 0.0], [-4.012, 0.0, 2.006], [-6.018, 1.294, 2.006], [-8.024, 0.0, 2.006], [-2.006, 1.294, 2.006], [-6.018, 2.846, 4.012], [-2.006, 2.846, 4.012], [-4.012, 4.398, 4.012], [-8.024, 4.398, 4.012], [-4.012, 0.0, 6.018], [-6.018, 1.294, 6.018], [-8.024, 0.0, 6.018], [-2.006, 1.294, 6.018], [-8.011, 4.362, 7.964], [-4.031, 4.362, 7.963], [-2.01, 2.824, 8.082], [-6.023, 2.785, 8.125], [-4.055, 5.668, 9.936], [-7.99, 5.667, 9.938], [-2.01, 1.225, 10.073], [-6.021, 1.308, 10.217], [-4.051, 4.206, 11.771], [-8.002, 4.203, 11.773], [-2.017, 2.696, 12.229], [-6.026, 2.668, 12.624], [-0.49, 5.663, 13.478], [-3.55, 5.658, 13.487], [-2.017, 1.51, 14.685], [-4.716, 1.552, 14.982], [-7.341, 1.55, 14.977], [-2.017, 4.332, 15.136], [-7.344, 4.332, 15.256], [-4.711, 4.334, 15.272], [-3.309, 5.879, 16.838], [-0.714, 5.874, 16.838], [-0.716, 2.78, 16.862], [-3.311, 2.778, 16.861], [-6.037, 5.899, 16.874], [-6.038, 2.799, 16.978], [-2.017, 4.332, 18.709], [-7.371, 4.337, 18.72], [-4.688, 4.336, 18.71], [-2.016, 1.481, 18.839], [-7.372, 1.481, 18.827], [-4.685, 1.482, 18.818], [-0.681, 2.979, 20.664], [-6.027, 2.981, 20.656], [-3.357, 2.981, 20.656], [-0.686, 5.674, 20.67], [-6.025, 5.675, 20.648], [-3.355, 5.67, 20.658], [-2.022, 4.335, 22.604], [-7.362, 4.336, 22.603], [-4.693, 4.33, 22.614], [-2.025, 1.48, 22.498], [-7.361, 1.481, 22.495], [-4.693, 1.479, 22.474]]}, "structure_relaxed_in_r2scan": {"lattice_angstrom": [[0.0, 5.692, 0.0], [-8.024, 0.0, 0.0], [-2.701, 0.195, 41.397]], "species": ["V", "V", "V", "V", "V", "V", "Pt", "Pt", "Pt", "Pt", "Pt", "Pt", "Al", "Al", "Pt", "In", "In", "P", "P", "P", "P", "Al", "Al", "In", "In", "P", "P", "Al", "P", "Al", "P", "In", "In", "P", "P", "Al", "P", "Al", "P", "In", "In", "P", "P", "Al", "P", "Al", "P", "In", "In", "P", "P", "Al", "P", "Al", "P", "P", "P", "In", "In", "Al", "Al", "P", "P", "P", "P", "In", "In", "Al", "Al", "Pt", "Pt", "Pt", "Pt", "Pt", "Pt", "V", "V", "V", "V", "V", "V", "Pt", "Pt", "Pt", "Pt", "Pt", "Pt", "V", "V", "V", "V", "V", "V", "Pt", "Pt", "Pt", "Pt", "Pt", "Pt"], "cartesian_positions_angstrom": [[-6.007, 2.612, -17.091], [-6.007, 5.717, -17.02], [-0.671, 2.591, -16.988], [-3.314, 2.596, -16.992], [-0.683, 5.704, -16.963], [-3.299, 5.702, -16.965], [-4.694, 4.155, -15.402], [-7.318, 4.152, -15.404], [-1.994, 4.169, -15.218], [-4.679, 1.365, -15.2], [-7.329, 1.362, -15.197], [-1.993, 1.382, -14.92], [-3.485, 5.509, -13.633], [-0.5, 5.51, -13.634], [-6.006, 4.313, -12.999], [-6.009, 1.647, -12.72], [-2.003, 2.545, -12.391], [-8.023, 4.176, -11.804], [-3.995, 4.182, -11.8], [-6.013, 1.217, -10.14], [-2.001, 1.238, -10.102], [-8.022, 5.633, -9.934], [-4.004, 5.635, -9.931], [-6.015, 2.805, -8.108], [-2.003, 2.796, -8.08], [-0.001, 4.342, -7.964], [-4.005, 4.341, -7.963], [-4.012, 0.0, -6.018], [-6.018, 1.294, -6.018], [-8.024, 0.0, -6.018], [-2.006, 1.294, -6.018], [-6.018, 2.846, -4.012], [-2.006, 2.846, -4.012], [-4.012, 4.398, -4.012], [-8.024, 4.398, -4.012], [-4.012, 0.0, -2.006], [-6.018, 1.294, -2.006], [-8.024, 0.0, -2.006], [-2.006, 1.294, -2.006], [-6.018, 2.846, 0.0], [-2.006, 2.846, 0.0], [-4.012, 4.398, 0.0], [-8.024, 4.398, 0.0], [-4.012, 0.0, 2.006], [-6.018, 1.294, 2.006], [-8.024, 0.0, 2.006], [-2.006, 1.294, 2.006], [-6.018, 2.846, 4.012], [-2.006, 2.846, 4.012], [-4.012, 4.398, 4.012], [-8.024, 4.398, 4.012], [-4.012, 0.0, 6.018], [-6.018, 1.294, 6.018], [-8.024, 0.0, 6.018], [-2.006, 1.294, 6.018], [-8.02, 4.356, 7.987], [-4.02, 4.356, 7.988], [-2.008, 2.804, 8.081], [-6.02, 2.796, 8.102], [-4.057, 5.648, 9.969], [-7.984, 5.648, 9.968], [-2.009, 1.221, 10.099], [-6.021, 1.301, 10.191], [-4.082, 4.214, 11.871], [-7.964, 4.217, 11.869], [-2.008, 2.723, 12.235], [-6.026, 2.519, 12.582], [-0.554, 5.747, 13.502], [-3.484, 5.746, 13.505], [-2.019, 1.591, 14.787], [-4.73, 1.562, 15.004], [-7.331, 1.567, 15.003], [-2.017, 4.366, 15.098], [-7.338, 4.331, 15.122], [-4.72, 4.328, 15.127], [-3.36, 5.888, 16.79], [-0.676, 5.884, 16.792], [-0.675, 2.797, 16.823], [-3.359, 2.79, 16.817], [-6.033, 5.843, 16.816], [-6.033, 2.882, 16.921], [-2.018, 4.345, 18.676], [-7.37, 4.354, 18.701], [-4.689, 4.354, 18.688], [-2.017, 1.493, 18.748], [-7.371, 1.494, 18.757], [-4.69, 1.494, 18.764], [-0.692, 2.981, 20.608], [-6.02, 2.981, 20.619], [-3.356, 2.984, 20.61], [-0.691, 5.708, 20.617], [-6.024, 5.706, 20.615], [-3.353, 5.705, 20.611], [-2.026, 4.346, 22.54], [-7.361, 4.348, 22.54], [-4.693, 4.345, 22.549], [-2.03, 1.493, 22.44], [-7.357, 1.495, 22.444], [-4.694, 1.492, 22.466]]}}], "notes_on_the_results": {"notes": ["the search could add or remove atoms at the chemical potentials given, as if from a reservoir, and the interface energy includes what that gained; had the two crystals been their only source, with pure elements left over or the alloy's proportions shifted, the same cells would give 1.49 J/m², or less if those elements reacted in turn"]}, "run_times": ["structure search with the learned potential PET-MAD, 7 runs (96 to 221 atoms): 661 to 1,163 s each on 16 vCPUs (AMD EPYC).", "r²SCAN relaxation in our DFT code, 4 runs (99 to 221 atoms): 74 to 1,008 s each on 16 vCPUs (AMD EPYC, Intel Xeon).", "r²SCAN single point in our DFT code (219 atoms): 329 s on 60 vCPUs (AMD EPYC).", "r²SCAN single point in our DFT code, 2 runs (99 to 183 atoms): 121 to 167 s each on 16 vCPUs (AMD EPYC).", "r²SCAN single point in our DFT code (221 atoms): 156 s on 60 vCPUs (AMD EPYC)."]}